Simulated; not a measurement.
{"formula": "InAs", "crystal": "InAs", "space_group": "F-43m", "property": "how much a point defect lowers the lattice thermal conductivity", "of": {"defect": "Nb on In's site", "site": "4a (0, 0, 0)", "charge": 1, "unpaired_electrons": 1, "guest's_distance_from_that_site_in_r²SCAN_Å": 0.0, "masses_amu": {"Nb": 92.9, "In": 114.8}, "1e20_per_cm3_as_percent_of_the_atoms": 0.29}, "series": ["Defects on In's site in InAs, at a charge of +1, as scatterers of heat", "Nb on In's site in InAs, at each charge, as a scatterer of heat", "Nb on In's site in different crystals, at a charge of +1, as a scatterer of heat"], "method": {"programs": "VASP 6.6.1 for the forces, phono3py 4.13 for three-phonon scattering and the Boltzmann equation, FourPhonon 1.3 for four-phonon scattering, and our own scripts for the sum over the three lowest branches, isotope scattering (by Tamura's formula), relaxations, force constants and T-matrix", "steps": ["The defect's spin and starting structure were taken from a separate search of ours in VASP, among several structures. By that search's energies in r²SCAN+rVV10, set against HSE06's band edges, this is its stable charge for Fermi levels from 0.15 to 0.4 eV above the valence-band top, in a gap of 0.43 eV.", "It was relaxed in r²SCAN in supercells of 64 and 216 sites, and from r²SCAN's structure in HSE06 and in PBEsol in 64, each at that method's own lattice constants, in a uniform background charge, with its spin held. Since one k-point can distort a defect in the small supercell, r²SCAN relaxed it there with 4 symmetric ones, and the force that one alone then leaves was taken out of the other two methods' relaxations. Its distances and stretching constants are given for the large supercell in r²SCAN, and for the small one in the other two. ", "In each of those, force constants were calculated for the guest and its first neighbours, and for any far-moved or spin-bearing atoms and their neighbours, by moves of ±0.02 Å, with symmetry used for equivalent atoms. In r²SCAN's small supercell that was done for the nearest 17 atoms, out to about the second neighbours, and every method takes the outer ones' part from there. HSE06 and PBEsol take the change from the small supercell to the large one from r²SCAN. Further out, to about 12 Å, the change in the force constants comes from the defect's strain and the pure crystal's third-order constants.", "Each phonon's rate of scattering is the T-matrix's, which holds to all orders for one defect in an endless crystal (after Mingo and others, 2010). It's averaged over the defect's orientations, multiplied by the concentration, and added to the phonon's other rates. A rate that is given for a frequency is a weighted mean over the phonons within about 12% of it, each scaled to it as the fourth power (or within about 20% and as the square, for the pure crystal's). So near a sharp resonance it can be far from the rate at that very frequency. Mass and bonds interfere, so their separate parts don't add up to the whole. A resonance here is a frequency at which one scattering channel's phase shift rises through an odd multiple of π/2, where that channel scatters as strongly as it can. It may be sharp or very broad, and is counted only if the shift goes on by at least 0.1π before it falls back. The shifts are found with the crystal's spectrum smoothed over about 0.2% of its highest frequency, so a resonance that needs a sharper feature of that spectrum, such as a flat band's edge, isn't counted. In 200 tests on coarser grids of frequencies and wavevectors, 96% gave the same result within 3%. In the others the lowest resonance moved by up to 60%, or was found on only one grid.", "The pure crystal was relaxed in each method, at 0 K and with no thermal expansion. HSE06's was relaxed in r²SCAN with the hybrid's change in the forces and stress added, as found in a supercell of 64 atoms.", "Its harmonic force constants come from moving each atom by ±0.02 Å, in r²SCAN in a supercell of 216 atoms. HSE06's and PBEsol's are those, plus the method's own difference from r²SCAN in 64 atoms. Each supercell has one k-point, away from Γ, and a cutoff of 420 eV. The host's In has its d shell in the PAW core. The dipoles' long-range part has VASP's Born charges in PBEsol, and the electronic permittivity in HSE06 from our DFT code. It's multiplied by 1.01 in HSE06 and 0.86 in PBEsol, as fitted to their distant force constants.", "Its third- and fourth-order constants were fitted to the forces in small, randomly shaken supercells, in r²SCAN and in PBEsol. HSE06 has no fit of its own. It takes r²SCAN's, with the third order multiplied by 1.03, the ratio of the two methods' cubic forces in one shaken supercell.", "The conductivity is the lattice's alone, with three-phonon, four-phonon and natural isotope scattering, and is a mean over directions unless one is named. Relaxation times were summed over a mesh of 29,791 wavevectors, except in the three lowest branches, which our own script summed over 6,000 distinct ones that crowd towards Γ. There the three- and four-phonon rates are interpolated, with the three-phonon ones near Γ calculated on meshes two and four times as fine. For longer waves than were calculated, both are taken to fall as the square of the frequency. What the full solution of the Boltzmann equation adds to the relaxation times' result was taken from a mesh of 9,261 wavevectors, and the tunnelling between branches was added."], "known_error": "This method missed our pass mark against measurements at 300 K. For 11 impurities that give few free carriers, r²SCAN's added thermal resistivity is typically off by a factor of 1.6, either way, where the mark was 1.5. The worst three are off by 2.5 to 3, and the conductivity itself typically by 22%. Of 21 pairs of their samples that differ clearly, 15 are in the right order. A twelfth impurity gave no result. It's much worse for dopants that give free carriers. For five in Si, 3C-SiC and GaN, the measured added resistivity is typically four times r²SCAN's, and can be far more, probably because the carriers' own scattering is left out. So these values aren't those of a crystal with that many free carriers. The change in the force constants is cut off beyond the nearest atoms, in every method alike. Against r²SCAN's own forces for a frozen sound wave, on ten dopants, that put the bonds' part of the scattering off by about 10% in the middle of the acoustic band, and by a typical factor of 1.5 (2.7 at worst) at the lowest frequencies tested, either way. Against published calculations of 12 defects, r²SCAN's added resistivity is within 40% for nine. For three shallow dopants it's about two to four times smaller than theirs, which we haven't explained."}, "results": {"r²SCAN": {"mean_conductivity_at_300_K_without_free_carriers_W_per_m_K": {"pure": 25.3, "1e17 per cm³": 25.3, "1e18 per cm³": 25.1, "1e19 per cm³": 23.3, "1e20 per cm³": 16.0, "1e21 per cm³": 8.06}, "defects_per_cm3_that_lower_it_by": {"a tenth": 1.3e+19, "half": 2.3e+20}, "with_1e20_defects_per_cm3": {"fall_at_300_K_percent": 37, "added_thermal_resistivity_at_300_K_m_K_per_kW": 23, "conductivity_at_300_K_with_part_of_the_scattering_W_per_m_K": {"the change of mass alone": 24.6, "the change of the bonds alone": 16.3}, "other_conductivities_W_per_m_K": {"at 200 K": {"pure": 42.9, "with_defects": 22.8}, "at 400 K": {"pure": 17.5, "with_defects": 12.3}, "at 600 K": {"pure": 10.3, "with_defects": 8.25}, "with boundaries that limit free paths to 20 nm, at 300 K": {"pure": 3.37, "with_defects": 2.73}, "with boundaries that limit free paths to 100 nm, at 300 K": {"pure": 7.73, "with_defects": 5.41}, "with boundaries that limit free paths to 1000 nm, at 300 K": {"pure": 16.4, "with_defects": 9.96}}, "below_which_half_of_the_heat_is_carried_by_relaxation_times_at_300_K": {"frequency_THz": {"pure": 1.1}, "free_path_nm": {"pure": 420}}, "mean_scattering_rates_of_phonons_at_300_K_per_ns": {"0.5 THz": {"by_the_defects": 0.14, "by_their_mass_alone": 0.0024, "by_their_bonds_alone": 0.14, "in_the_pure_crystal": 2.8}, "1 THz": {"by_the_defects": 5.7, "by_their_mass_alone": 0.064, "by_their_bonds_alone": 5.6, "in_the_pure_crystal": 5.0}, "1.5 THz": {"by_the_defects": 43, "by_their_mass_alone": 1.3, "by_their_bonds_alone": 42, "in_the_pure_crystal": 29}, "2 THz": {"by_the_defects": 55, "by_their_mass_alone": 2.3, "by_their_bonds_alone": 49, "in_the_pure_crystal": 100}}}, "lowest_resonance": {"frequency_THz": 1.9}, "the_guest's_neighbours": [{"to": "4 As", "distance_Å": 2.53, "stretching_constant_eV_per_Å2": 7.4}], "In's_neighbours_in_the_pure_crystal": [{"to": "4 As", "distance_Å": 2.65, "stretching_constant_eV_per_Å2": 5.2}], "principal_stiffnesses_against_moving_that_atom_alone_eV_per_Å2": {"Nb": [12.5, 12.5, 14.1], "In in the pure crystal": [8.2, 8.2, 8.2]}}, "HSE06": {"mean_conductivity_at_300_K_without_free_carriers_W_per_m_K": {"pure": 28.4, "1e17 per cm³": 28.4, "1e18 per cm³": 28.2, "1e19 per cm³": 26.5, "1e20 per cm³": 18.7, "1e21 per cm³": 9.18}, "defects_per_cm3_that_lower_it_by": {"a tenth": 1.6e+19, "half": 2.6e+20}, "with_1e20_defects_per_cm3": {"fall_at_300_K_percent": 34, "added_thermal_resistivity_at_300_K_m_K_per_kW": 18, "conductivity_at_300_K_with_part_of_the_scattering_W_per_m_K": {"the change of mass alone": 27.6, "the change of the bonds alone": 18.9}, "other_conductivities_W_per_m_K": {"at 200 K": {"pure": 47.7, "with_defects": 26.6}, "at 400 K": {"pure": 19.9, "with_defects": 14.4}, "at 600 K": {"pure": 11.9, "with_defects": 9.62}, "with boundaries that limit free paths to 20 nm, at 300 K": {"pure": 3.5, "with_defects": 2.91}, "with boundaries that limit free paths to 100 nm, at 300 K": {"pure": 8.21, "with_defects": 6.03}, "with boundaries that limit free paths to 1000 nm, at 300 K": {"pure": 18.0, "with_defects": 11.5}}, "below_which_half_of_the_heat_is_carried_by_relaxation_times_at_300_K": {"frequency_THz": {"pure": 1.1}, "free_path_nm": {"pure": 470}}, "mean_scattering_rates_of_phonons_at_300_K_per_ns": {"0.5 THz": {"by_the_defects": 0.1, "by_their_mass_alone": 0.0021, "by_their_bonds_alone": 0.098, "in_the_pure_crystal": 2.5}, "1 THz": {"by_the_defects": 3.4, "by_their_mass_alone": 0.052, "by_their_bonds_alone": 3.3, "in_the_pure_crystal": 4.1}, "1.5 THz": {"by_the_defects": 29, "by_their_mass_alone": 0.82, "by_their_bonds_alone": 28, "in_the_pure_crystal": 23}, "2 THz": {"by_the_defects": 52, "by_their_mass_alone": 2.8, "by_their_bonds_alone": 47, "in_the_pure_crystal": 88}}}, "lowest_resonance": {"frequency_THz": 2.5}, "the_guest's_neighbours": [{"to": "4 As", "distance_Å": 2.54, "stretching_constant_eV_per_Å2": 7.3}], "In's_neighbours_in_the_pure_crystal": [{"to": "4 As", "distance_Å": 2.65, "stretching_constant_eV_per_Å2": 5.3}], "principal_stiffnesses_against_moving_that_atom_alone_eV_per_Å2": {"Nb": [12.4, 12.4, 14.2], "In in the pure crystal": [8.4, 8.4, 8.4]}}, "PBEsol": {"no_result": "Relaxed in PBEsol, in the small supercell, its highest filled level lies only 0.04 eV below the lowest empty one of that spin. Its vibrations would then mix those levels, which force constants don't describe."}}, "agreement": "At 300 K, 1e20 of these defects per cm³ lower the mean conductivity by 37% in r²SCAN and 34% in HSE06. So the methods roughly agree on the added resistivity, whose largest value is 1.24 times the smallest. Beside that of the In that it replaces, the guest's mean stiffness is 59% higher in r²SCAN and 55% higher in HSE06. In r²SCAN and HSE06 the change of the bonds alone scatters more than that of mass. The lowest resonance is at 1.9 THz in r²SCAN and 2.5 THz in HSE06.", "structure": {"host": {"cell_in_Å": {"r²SCAN": {"a": 6.131}, "HSE06": {"a": 6.109}, "PBEsol": {"a": 6.123}}, "sites_in_r²SCAN": [["In", "4a", 0.0, 0.0, 0.0], ["As", "4c", 0.25, 0.25, 0.25]], "starting_structure": "a measured one from the Crystallography Open Database"}, "the_guest's_place_in_r²SCAN_as_fractions_of_the_cell": [0.0, 0.0, 0.0], "nearby_atoms_in_r²SCAN_in_Å_from_the_guest_with_x_along_a_and_y_in_the_plane_of_a_and_b": [["Nb", 0.0, 0.0, 0.0], ["As", 1.48, 1.45, 1.45], ["As", -1.48, -1.45, 1.45], ["As", -1.48, 1.45, -1.45], ["As", 1.48, -1.45, -1.45], ["In", 0.02, 3.06, -3.06], ["In", 0.02, -3.06, 3.06], ["In", -0.02, -3.06, -3.06], ["In", -0.02, 3.06, 3.06], ["In", 3.07, 3.07, -0.02], ["In", -3.07, -3.07, -0.02], ["In", -3.07, -0.02, -3.07], ["In", 3.07, -0.02, 3.07], ["In", 3.07, -3.07, 0.02], ["In", 3.07, 0.02, -3.07], ["In", -3.07, 3.07, 0.02], ["In", -3.07, 0.02, 3.07]]}, "notes": {"on all the methods": ["These values are for this defect alone, spread at random, with no clusters or precipitates. The higher concentrations may be far more than the crystal can dissolve.", "A charged defect comes with free carriers or with other defects that balance its charge, and their own scattering is left out, as is any heat that carriers conduct. For a shallow dopant, the free carriers can scatter more than the dopant does.", "The charge's pull on the ions is included only within the supercell. In 16 tests in r²SCAN, carrying it on to 11 Å by Coulomb's law typically raised the added resistivity by about 10% (from −4 to +21%), so it's probably a little low here, unless other charges screen that pull. The rates at the lowest frequencies typically rose by half, and at most nearly threefold, while some others fell. In 56 more tests it moved the lowest resonance by over 10% in about a tenth, and at most by a factor of two.", "Scattering by the defect's spin, or by its hopping between equivalent distortions, is left out.", "Spin–orbit coupling is left out.", "In r²SCAN, the added resistivity at 1e20 per cm³ changes by 1.8% without the finest mesh of wavevectors, by relaxation times, and by 7.8% if the second neighbours' own force constants come from the strain alone.", "In the small supercell, one k-point leaves a force of up to 0.11 eV/Å in r²SCAN on the structure that was relaxed with several. So the defect feels its periodic images strongly there, and the other methods' differences from r²SCAN are less sure.", "The pure crystal's band gap closes, or nearly so, at Γ in r²SCAN and PBEsol. The supercells' k-points avoid Γ, and have a gap.", "The pure crystal's own force constants and scattering rates were calculated once beforehand, in 125 core-hours, which the runs below leave out.", "VASP prints its BRMIX warning once in a charged cell's first, rough run, since that starts from neutral atoms' density. That one is harmless."], "on r²SCAN": ["Its highest filled level lies only 0.35 eV below the lowest empty one of that spin. The force constants are sensitive to that gap, and phonons may also scatter by exciting the electrons, which is left out.", "Left free, it lost some of the symmetry of r²SCAN's structure in the small supercell, but gained under 1 meV by that. The single k-point lacks that symmetry too and is the likely cause, so it was relaxed again with the symmetry held, and that is the structure used."]}, "run_times": ["r²SCAN relaxation in VASP, 5 runs (64 to 216 atoms): 1,325 to 3,612 s each on 32 vCPUs (AMD EPYC, Intel Xeon).", "r²SCAN relaxation in VASP (64 atoms): 238 s on 16 vCPUs (AMD EPYC).", "r²SCAN force constants in VASP (64 atoms): 3,419 s on 16 vCPUs (AMD EPYC).", "the change in the force constants, and the supercell's stability, 3 runs: 1 to 3 s each on 4 vCPUs (AMD EPYC, Intel Xeon).", "r²SCAN force constants in VASP, 2 runs (216 atoms): 3,499 to 4,515 s each on 32 vCPUs (Intel Xeon).", "the change in the force constants, matched between the supercells, 2 runs: 1 to 2 s each on 4 vCPUs (AMD EPYC, Intel Xeon).", "the T-matrix, and the Boltzmann equation in phono3py, 2 runs: 286 to 381 s each on 16 vCPUs (Intel Xeon).", "the scattering's phase shifts, for any resonances, 2 runs: 83 to 110 s each on 16 vCPUs (AMD EPYC, Intel Xeon).", "HSE06 relaxation in VASP (64 atoms): 746 s on 32 vCPUs (AMD EPYC).", "HSE06 single point, with the orbitals' phases, in VASP (64 atoms): 543 s on 32 vCPUs (AMD EPYC).", "HSE06 force constants in VASP (64 atoms): 3,680 s on 32 vCPUs (AMD EPYC).", "PBEsol relaxation in VASP, 2 runs (64 atoms): 863 to 1,221 s each on 16 vCPUs (AMD EPYC, Intel Xeon)."]}